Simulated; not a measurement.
{"formula": "KMo3S3", "space_group": "P6_3/m", "property": "plasma frequency and Fermi velocity", "method": {"name": "r²SCAN", "program": "The DFT code and BoltzTraP2 26.3.1", "known_error": "In our tests on 28 metals, its plasma frequencies missed the measured ones by 13% in the median and were mostly too high, most of all in the magnets Fe and FeSn, at 1.7 and 2.6 times the measured."}, "caution": "Some of these results are doubtful; see the notes after them.", "values": {"plasma_frequency_eV": null, "rms_fermi_velocity_1e5_m_per_s": null, "resistivity_times_mean_free_path_1e-16_ohm_m2": null}, "structure": {"cell": {"a": 8.861, "c": 4.419}, "sites": [["K", "2c", "1/3", "2/3", 0.25], ["Mo", "6h", 0.0328, 0.1857, 0.25], ["S", "6h", 0.3527, 0.2886, 0.25]], "relaxed_in": "r²SCAN", "starting_structure": "a calculated one from the Materials Project"}, "ground_state": {"method": "r²SCAN", "program": "dft", "energy_above_hull_meV_per_atom": 0, "magnetic_order": "none"}, "notes_on_the_results": {"notes": ["The sums over the Fermi surface are at 300 K, without spin–orbit coupling. The plasma frequency is Drude's, unscreened. All electrons are taken to have one mean free path λ, which isn't calculated. Correlations that make electrons heavier are left out. The figures below failed a check, so they are only a guide, and aren't given as values.", "The plasma frequency is 0.03 eV in the ab plane and 3.26 along c, with a root mean square of 1.88. The root-mean-square velocity is 8.41 × 10⁵ m/s. On their own k-mesh, these sums have 0.041 states per eV and atom at the Fermi level.", "The resistivity times λ is over 100000 × 10⁻¹⁶ Ω m² in the ab plane and 42.7 along c, with a harmonic mean of 128. A product of over 999 isn't given as a value, since it is only rough, and the k-mesh's noise can make it far too low.", "With under 0.02 states per eV and atom at the Fermi level the sums are unsure, since the k-meshes may miss or misjudge such small pockets of carriers.", "These figures aren't quite converged: between the two densest k-meshes that were used, the lowest, the middle and the highest plasma frequency differ by 0.00, 0.00 and 0.16 eV, and their root mean square by 5%.", "A plasma frequency under 0.2 eV may be mostly the k-mesh's noise.", "These figures fail our check of the slopes at some points, where the interpolated ones are about 9% too shallow.", "The remaining notes are on the crystal's structure and ground state.", "The ground state's bands, in r²SCAN, touch or overlap only slightly, and that functional can close a real gap."]}, "run_times": {"this_property": ["r²SCAN single point with band energies (14 atoms, 112 k-points, bands at 36 k-points): 17 s on 4 vCPUs (AMD EPYC).", "r²SCAN single point with band energies, 22 runs (14 atoms, 112 k-points): from 12 s (bands at 96 k-points) to 63 s (bands at 1,475 k-points) on 16 vCPUs (AMD EPYC), summing to 14 min.", "BoltzTraP2, band interpolation and Boltzmann transport, 5 runs (14 atoms, 3 bands): from 2 s (36 irreducible k-points) to 13 s (1,554 irreducible k-points) on 4 vCPUs (AMD EPYC), summing to 23 s.", "BoltzTraP2, band interpolation and Boltzmann transport, 2 runs (14 atoms, 3 bands): 94 s (4,230 irreducible k-points) and 10 min (11,802 irreducible k-points) on 32 vCPUs.", "Together these used 10 vCPU-hours."]}}